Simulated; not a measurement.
{"formula": "CuNiF4", "space_group": "P2_1/c", "property": "effective masses", "method": {"name": "r²SCAN+U without spin–orbit coupling or phonons, as the bare bands' conductivity masses, averaged over each edge's carriers at 300 K", "program": "The DFT code and BoltzTraP2 26.3.1"}, "notes": ["A carrier's mass is the harmonic mean over directions.", "The distance to the next band is the least at one k-point, among the states within 0.1 eV of the edge.", "The moments are held in their order, which a real crystal may have lost at 300 K. Another order, even of nearly the same energy, can halve or double a heavy mass.", "These masses can depend strongly on the U, and with the same U two codes differed by a quarter in one of our tests. Real carriers in such a crystal may hop as small polarons, which are left out.", "Coordinates of k are in the reciprocal axes of the conventional cell.", "The remaining notes are on the crystal's structure and ground state.", "r²SCAN+U can choose the wrong magnetic order, or give one to a crystal that really has none."], "caution": "Some of these results are doubtful; see the notes after them.", "structure": {"cell": {"a": 5.467, "b": 4.605, "c": 5.699, "beta": 110.53}, "sites": [["Cu", "2a", 0, 0, 0], ["Ni", "2d", 0.5, 0, 0.5], ["F", "4e", 0.1611, 0.2068, 0.3795], ["F", "4e", 0.3448, 0.696, 0.6621]], "relaxed_in": "r²SCAN+U (U = 2.4 eV on Ni)", "starting_structure": "a guess, made by putting other elements into another crystal's structure, and relaxing or resizing it with learned potentials"}, "values": {"electron_mass_mₑ": 8.9, "electron_masses_by_direction_mₑ": {"along a": 4.1, "normal to the ab plane": 16, "along b": 32}, "electron_density_of_states_mass_mₑ": 14, "effective_density_of_conduction_states_at_300_K_per_cm3": 1.3e+21, "conduction_bottom_at": "zone-boundary point k = (0.5, 0.5, −0.5)", "distance_to_the_next_conduction_band_of_its_spin_eV": 2.47, "hole_mass_mₑ": 6.4, "hole_masses_by_direction_mₑ": {"at 7° from the normal to the ab plane": 4.5, "along b": 7.6, "at 7° from a": 8.6}, "hole_density_of_states_mass_mₑ": 9.9, "effective_density_of_valence_states_at_300_K_per_cm3": 7.8e+20, "valence_top_at": "Γ", "distance_to_the_next_valence_band_of_its_spin_eV": 0.52}, "ground_state": {"method": "r²SCAN+U", "program": "dft", "energy_above_hull_meV_per_atom": 6, "magnetic_order": "antiferromagnetic"}, "notes_on_the_results": {"notes": ["The gap of these bands, 1.37 eV, is well under HSE06's, 4.45, but HSE06 can overstate the gaps of such compounds, so either may be the nearer.", "The remaining notes are on the crystal's structure and ground state.", "The crystal has moments on Cu, which has no U, and in our tests on such compounds the gap in r²SCAN+U was typically a third of HSE06's."], "on_the_method": {"known_error": "We have no test on magnets or on bands as narrow as its electrons' and holes', whose masses depend strongly on the functional and the U, and whose real carriers often hop as small polarons."}}, "run_times": {"this_property": ["r²SCAN+U single point with band energies, 4 runs (12 atoms, 294 k-points, spin-polarised): from 28 s (bands at 304 k-points) to 37 s (bands at 320 k-points) on 16 vCPUs (AMD EPYC), summing to 2.2 min.", "BoltzTraP2, band interpolation and Boltzmann transport (12 atoms, 4 bands, 470 irreducible k-points): 6 s on 4 vCPUs (AMD EPYC).", "Together these used 36 vCPU-minutes."]}}